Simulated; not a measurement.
{"formula": "Cd3BeS4", "space_group": "I-42m", "property": "point defect", "of": {"defect": "S on Cd's site", "site": ["Cd", "2a", 0, 0, 0]}, "method": {"name": "r²SCAN supercell at one k-point, searched from several starting structures in PBEsol, corrected for its size, and set against HSE06's band edges", "program": "VASP 6.6.1, with our DFT code for the band edges and the permittivity, and pydefect 0.10.1 for the correction"}, "notes": ["The remaining notes are on the crystal's structure and ground state.", "The gap in r²SCAN is typically 20 to 30% too narrow, by our tests."], "caution": "Some of these results are doubtful; see the notes after them.", "values": {"host_band_gap_eV": 2.71, "stable_charges": [3, 1, 0, -1, -2], "further_charges_may_be_stable": true, "transition_levels": [{"charges": "+3/+1", "above_valence_band_eV": 0.3, "below_conduction_band_eV": 2.41}, {"charges": "+1/0", "above_valence_band_eV": 0.68, "below_conduction_band_eV": 2.03}, {"charges": "0/-1", "above_valence_band_eV": 1.87, "below_conduction_band_eV": 0.83}, {"charges": "-1/-2", "above_valence_band_eV": 2.01, "below_conduction_band_eV": 0.7}], "formation_energy_with_fermi_level_at_valence_band_top_eV": {"+4": 0.88, "+3": 0.43, "+2": 0.81, "+1": 1.03, "0": 1.71, "-1": 3.58, "-2": 5.59}, "formation_energy_with_fermi_level_in_mid_gap_eV": 1.71, "growth_for_these_energies": {"favours_the_defect": "most", "chemical_potentials_from_elements_at_0_K_eV": {"S": 0.0, "Cd": -1.62}, "in_equilibrium_with": ["the phases into which the crystal would decompose, in its place", "elemental S", "solid CdS from the Materials Project"]}, "opposite_growth": {"chemical_potentials_from_elements_at_0_K_eV": {"S": -1.62, "Cd": 0.0}, "in_equilibrium_with": ["the phases into which the crystal would decompose, in its place", "elemental Cd", "solid CdS from the Materials Project"], "adds_to_formation_energy_eV": 3.24}, "unpaired_electrons": {"+3": 1, "+1": 1, "0": 0, "-1": 1, "-2": 0}, "capture_of_a_carrier": {"charge_before": -1, "captures": "hole", "zero_phonon_line_eV": 1.87, "relaxation_energy_eV": 0.76, "mean_phonon_energy_meV": 22, "huang_rhys_factor": 33.9, "classical_barrier_to_nonradiative_capture_eV": 0.4, "emission_peak_if_radiative_eV": 1.11, "emission_width_at_300_K_eV": 0.48}}, "structure": {"cell": {"a": 5.634, "c": 11.119}, "sites": [["Cd", "2a", 0, 0, 0], ["Cd", "4d", 0, 0.5, 0.25], ["Be", "2b", 0, 0, 0.5], ["S", "8i", 0.2186, 0.2186, 0.3887]], "relaxed_in": "r²SCAN", "starting_structure": "a calculated one from the Alexandria database"}, "ground_state": {"method": "r²SCAN", "program": "our DFT code", "energy_above_hull_meV_per_atom": 32, "magnetic_order": "none"}, "notes_on_the_results": {"notes": ["Charges from +4 to −2 were calculated, in a supercell of 48 atoms whose images lie 10.5 Å apart. There, at one mean-value k-point, away from Γ, VASP relaxed 26 defect structures with PBEsol, and then, with r²SCAN, the best at each charge that the defect held. A relaxation stops, often at its first step in the second functional, once it is predicted to gain under 4 meV more in the first or 8 meV in the second, and that gain is counted. One that runs out of steps may have up to 50 meV left. The size correction (after Kumagai and Oba) uses a static permittivity of 8.9 to 9.2 by axis. Of two sites it is on the one that is lowest at a charge of +4, by 0.02 eV in PBEsol. Its other charges were started only there, and on another site its levels may differ.", "Aligned by the mean electrostatic potential, HSE06's valence-band top lies 0.39 eV below r²SCAN's, and its conduction-band bottom 0.16 eV above r²SCAN's, whose gap is 2.15 eV with the supercell's settings. Unless it is said below, a deep level stays put while those edges move, so its depth changes by that edge's shift.", "The level (+3/+1) takes more than one electron at once, but there the charge +2 lies 0.08 eV higher, so near that a negative U isn't shown.", "At a charge of +3, with one unpaired electron and 72% of the atoms' spin on two S, it has 2 S at 2.08 Å, where Cd had 4 S at 2.56 Å (of which 2 S are now 3.02 to 3.55 Å away), and lies 0.4 Å off the site, and 2 S atoms have moved 0.7 to 0.8 Å off their sites, and two S have formed a bond of 2.10 Å. At a charge of +1, with one unpaired electron and 75% of the atoms' spin on three S, it has 2 S at 2.11 Å, where Cd had 4 S at 2.56 Å (of which 2 S are now 3.03 Å away), and lies 0.5 Å off the site. At a charge of 0, it has 3 S at 2.10 to 2.61 Å, where Cd had 4 S at 2.56 Å (of which 1 S is now 3.36 Å away), and lies 0.8 Å off the site. At a charge of −1, with one unpaired electron and 56% of the atoms' spin on one S, it has 1 S at 2.05 Å, where Cd had 4 S at 2.56 Å (of which 3 S are now 2.86 to 3.42 Å away), and lies 1.0 Å off the site. At a charge of −2, it has 1 S at 2.16 Å and 1 Cd at 2.62 Å, where Cd had 4 S at 2.56 Å (of which 3 S are now 3.19 to 3.48 Å away), and lies 1.6 Å off the site, and one S atom has moved 1.0 Å away from the defect's site.", "At a charge of +2 it or the atoms near it can rearrange, but the best such structure that was found misses being stable by 0.08 eV where it comes nearest: it has 4 S at 1.98 to 2.72 Å, where Cd had 4 S at 2.56 Å, and one S atom has moved 0.9 Å towards the defect's site.", "These energies put the crystal 32 meV per atom above its competing phases of other formulas, so it is taken as level with them, which narrows the chemical potentials' range or fixes them.", "At a charge of −1 the defect can capture a hole from the valence-band top, which frees 1.87 eV. The atoms then move, by 6.2 amu^½ Å in mass-weighted distance, and give 0.76 eV to phonons, so the emission peaks at 1.11 eV. Of that relaxation, 0.13 eV is the correction for the cell's size, mostly for the ions' polarisation beyond it. The motion and its forces are only those within the cell. By the forces that set off that motion, the phonons' mean energy is 22 meV, and so the Huang–Rhys factor is 34. That makes the band 0.31 eV wide at half its height in the cold, and 0.48 eV at 300 K. The two states' parabolas cross 0.40 eV up, which is the classical barrier to capture without light. Any error in HSE06's gap passes into these energies. Stiff modes rule the phonons' mean energy, so the Huang–Rhys factor is a lower bound. In our tests in GaN, this method's emission peaks were 0.15 to 0.9 eV too low.", "That near the valence-band top, and at so high a charge, (+3/+1) may not lie in the gap at all, given the error of the correction for the cell's size.", "At a charge of +4, where it isn't stable, the last carriers may be the band's own, which only so small a cell holds near the defect. The size correction reaches 2.7 eV, so the energy at a charge of +4 is less sure. The level (+3/+1) lies inside r²SCAN's own valence band, and would leave the gap if it moved with that edge to HSE06's. The charge −1 is stable by only 0.07 eV, which is within this method's error, so it may not be stable at all. Only the nearest neighbours are listed, so longer bonds may be left out. HSE06 often makes so wide a gap too narrow, by a few tenths of an eV or, in the widest, by over 2 eV, so levels may lie further from one edge or both than is given, and one just inside the true gap may be missed. The edges' error also passes into the formation energies of charged states, and of those with a shallow or localised carrier."], "on_the_method": {"known_error": "This sort of defect wasn't checked systematically, but donors' levels deeper than 0.1 eV were 0.4 eV from measured ones on average, and anion vacancies' 0.6 eV; formation energies were 0.5 eV off for Schottky and Frenkel pairs, nearly all in halides, and a like calculation of neutral oxygen vacancies was 0.8 eV off."}}, "run_times": {"this_property": ["Our DFT code, r²SCAN single point (8 atoms, 75 k-points): 5 s on 4 vCPUs (AMD EPYC 9R45).", "Our DFT code, HSE06 single point with band energies (8 atoms, 75 k-points, bands at 2 k-points): 43 s on 16 vCPUs (Intel Xeon).", "Our DFT code, r²SCAN single point with band energies (8 atoms, 5×5×5 k-mesh, bands at 4 k-points): 8 s on 4 vCPUs (Intel Xeon Platinum 8175M).", "Our DFT code, r²SCAN DFPT Γ-point phonons, permittivity and Born charges with their ground state (8 atoms, 5×5×5 k-mesh, further k-points of its own for the field's response): 28 s on 16 vCPUs (AMD EPYC).", "pydefect, finite-size charge corrections, 28 runs: 2 to 3 s each on 4 vCPUs (AMD EPYC), summing to 69 s.", "Its runs, timed or not, include those on the perfect crystal, and any on an element, but not those behind its hull of competing phases."]}}